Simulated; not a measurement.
{"formula": "WO3", "space_group": "P6_3/mcm", "property": "Raman spectrum", "method": {"name": "harmonic modes at Γ, from force constants, Born charges and Raman tensors by perturbation theory in r²SCAN, with Placzek's formula for a powder's areas at 532 nm and 300 K, off resonance", "program": "The DFT code, with our own scripts for the modes, their symmetries and their areas", "known_error": "In our tests on 40 insulators, half of 110 measured Raman lines were met within 1.4%, and nine in ten within 7%; none of those crystals had an imaginary mode at Γ."}, "notes": ["Strongest means of largest area. Widths aren't calculated, and a narrow line may stand taller.", "Only a few kinds of bond are examined in naming a mode's motion, so it may also stretch others.", "The values leave out spin–orbit coupling.", "The remaining notes are on the crystal's structure and ground state.", "The gap in r²SCAN is typically 20 to 30% too narrow, by our tests."], "caution": "Some of these results are doubtful; see the notes after them.", "values": {"lines_allowed_by_symmetry": 12, "strongest_line_cm-1": null, "strongest_line_percent_of_area": null, "strongest_line_efficiency_1e-9_per_cm_per_sr": null, "total_efficiency_1e-9_per_cm_per_sr": null, "lines": [{"frequency_cm-1": 78, "symmetry": "E2g", "area_percent_of_strongest": null, "kinetic_energy_and_motion": "W 87%"}, {"frequency_cm-1": 125, "symmetry": "A1g", "area_percent_of_strongest": null, "kinetic_energy_and_motion": "W 96%"}, {"frequency_cm-1": 189, "symmetry": "E2g", "area_percent_of_strongest": null, "kinetic_energy_and_motion": "W 66%, O 34%"}, {"frequency_cm-1": 262, "symmetry": "E2g", "area_percent_of_strongest": null, "kinetic_energy_and_motion": "O 85%"}, {"frequency_cm-1": 263, "symmetry": "E1g", "area_percent_of_strongest": null, "kinetic_energy_and_motion": "W 56%, O 44%"}, {"frequency_cm-1": 328, "symmetry": "E1g", "area_percent_of_strongest": null, "kinetic_energy_and_motion": "O 96%"}, {"frequency_cm-1": 357, "symmetry": "E1g", "area_percent_of_strongest": null, "kinetic_energy_and_motion": "O 60%, W 40%"}, {"frequency_cm-1": 410, "symmetry": "E2g", "area_percent_of_strongest": null, "kinetic_energy_and_motion": "O 74%, W 26%"}, {"frequency_cm-1": 432, "symmetry": "A1g", "area_percent_of_strongest": null, "kinetic_energy_and_motion": "O 99%"}, {"frequency_cm-1": 690, "symmetry": "E2g", "area_percent_of_strongest": null, "kinetic_energy_and_motion": "O 96%; stretches W–O"}, {"frequency_cm-1": 764, "symmetry": "A1g", "area_percent_of_strongest": null, "kinetic_energy_and_motion": "O 97%; stretches W–O"}, {"frequency_cm-1": 1013, "symmetry": "E2g", "area_percent_of_strongest": null, "kinetic_energy_and_motion": "O 98%; stretches W–O"}], "optical_modes_by_where_symmetry_allows_them": {"Raman": "3A1g + 3E1g + 6E2g", "infrared": "3A2u + 8E1u", "neither Raman nor infrared": "2A1u + 3A2g + B1g + 5B1u + 2B2g + 4B2u + 6E2u"}, "mean_electronic_permittivity": 5.04}, "measured": ["Measured on WO3 (P21/c): electronic permittivity 5 (300 K)."], "structure": {"cell": {"a": 7.453, "c": 7.498}, "sites": [["W", "6g", 0.464, 0, 0.25], ["O", "6f", 0.5, 0, 0], ["O", "12j", 0.2076, 0.7841, 0.25]], "relaxed_in": "r²SCAN", "starting_structure": "a calculated one from the Materials Project"}, "ground_state": {"method": "r²SCAN", "program": "dft", "energy_above_hull_meV_per_atom": 15, "magnetic_order": "none"}, "notes_on_the_results": {"notes": ["By the unsettled areas, the line of largest area, at 764 cm⁻¹ and of symmetry A1g, has an efficiency of 4796 × 10⁻⁹ per cm and steradian, and 47% of the area of all the lines. Together, they have 10225 × 10⁻⁹ per cm and steradian.", "No strongest line or area counts as a value, since the structure is unstable as calculated.", "In the vibration at 764 cm⁻¹, with the largest move of an atom taken as 0.1 Å, the first-order changes of length include −0.09 to +0.10 Å for W–O (1.78 to 2.10 Å long, and changing most at 1.78).", "For the three strongest lines by the unsettled areas, the sites with at least 15% of the kinetic energy are: O2 (97%) in the A1g line at 764 cm⁻¹; W (96%) in the A1g line at 125 cm⁻¹; O2 (96%) in the E2g line at 690 cm⁻¹. An element's sites are numbered in the structure's order.", "With a least direct gap of only 1.53 eV in r²SCAN, the Raman strengths are rough, and in our test a gap of 1.2 eV gave ZnO the wrong strongest line. They grow fast as a gap narrows, so any error in the gap shows in them, and a laser of 2.33 eV that is near the real gap, or above it, gives other strengths, by resonance.", "An imaginary frequency means that in r²SCAN the crystal would distort along that vibration. Moving the atoms along the vibration at 146i cm⁻¹ would lower the space group to P6_3cm.", "An imaginary mode, A2u at 146i cm⁻¹, isn't Raman-active, and so isn't among the lines.", "Its harmonic spectrum, by frozen waves, has a mode of 144i cm⁻¹ at Γ, so the crystal may distort at 0 K, and all of this is for the undistorted structure.", "The remaining notes are on the crystal's structure and ground state.", "The crystal lies 15 meV per atom above another structure of this formula, a measured one (COD 2106293) in space group P-1."]}, "run_times": {"this_property": ["r²SCAN DFPT Γ-point phonons, permittivity and Born charges with their ground state (24 atoms, 4×4×4 k-mesh, further k-points of its own for the field's response): 2.1 min on 16 vCPUs (AMD EPYC).", "r²SCAN DFPT Raman tensors and χ⁽²⁾ with their ground state (24 atoms, 3×3×3 k-mesh, 6×6×6 k-mesh for the density and further k-points of its own for the field's response): 12 min on 16 vCPUs (Intel Xeon).", "Together these used 3.8 vCPU-hours."]}}